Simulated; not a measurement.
{"formula": "TlBa2SbS5", "space_group": "Cmc2_1", "property": "Mössbauer parameters", "of": {"nucleus": "121Sb"}, "method": {"name": "r²SCAN+rVV10", "program": "dft", "known_error": "In our tests its isomer shifts missed 16 measured ones by 0.5 mm/s on average, and its quadrupole couplings missed 83 measured ones of various elements, three of them Sb's, by 10% in the median."}, "notes": ["The parameters are for atoms at rest. Velocities are for the γ ray of 37.13 keV. The coupling is eQVzz, for the ground level's tabulated quadrupole moment Q of −543 mb (Stone, IAEA, INDC(NDS)-0833, 2021).", "The isomer shift is against InSb, from the density at the nucleus by a straight line that is fitted to the measured shifts of 16 sites. In our tests that line put InSb itself at +0.47 mm/s, and not at zero. How well it ranks similar crystals hasn't been tested.", "Spin–orbit coupling is left out, which can move the gradients at and beside Tl and Sb. In our tests it moved some heavy elements' by next to nothing, and Bi's in Bi₂Se₃ by over half."], "caution": "The crystal's structure or ground state is in some doubt; see the notes after the results.", "structure": {"cell": {"a": 4.177, "b": 18.268, "c": 12.716}, "sites": [["Tl", "4a", 0, 0.0558, 0], ["Ba", "4a", 0, 0.3679, 0.1443], ["Ba", "4a", 0, 0.3851, 0.761], ["Sb", "4a", 0, 0.2814, 0.4318], ["S", "4a", 0, 0.0046, 0.6758], ["S", "4a", 0, 0.1475, 0.4503], ["S", "4a", 0, 0.1898, 0.0849], ["S", "4a", 0, 0.2155, 0.7941], ["S", "4a", 0, 0.4577, 0.3869]], "relaxed_in": "r²SCAN+rVV10", "starting_structure": "a calculated one from the Alexandria database"}, "values": {"sites": {"Sb": {"isomer_shift_mm_per_s": -7.63, "quadrupole_coupling_mm_per_s": 7.82, "Vzz_1e21_V_per_m2": -17.8, "asymmetry": 0.01, "Vzz_axis": "along b (towards a neighbouring S)"}}}, "ground_state": {"method": "r²SCAN+rVV10", "program": "dft", "energy_above_hull_meV_per_atom": 17, "magnetic_order": "none"}, "notes_on_the_results": {"notes": ["By Löwdin's projections, Sb's valence shell holds 1.88 s and 2.27 p electrons, of which the p orbital along the axis of Vzz holds 0.80 electrons, and the two across it 0.74 each on average. These counts move charge from anions to cations, so they compare only between sites with like neighbours, and to about 0.03 electron. In our tests an imbalance of under 0.2 electron followed the gradient poorly. In a few test crystals an s electron was worth about −19 mm/s of shift, and a p electron +1.", "The remaining notes are on the crystal's structure and ground state.", "In r²SCAN+rVV10, a gap as narrow as this crystal's is often half the real one, or less."]}, "run_times": {"this_property": ["r²SCAN+rVV10 single point with electric field gradients (18 atoms, 80 k-points): 19 s on 16 vCPUs (Intel Xeon).", "r²SCAN+rVV10 single point (18 atoms, 80 k-points): 30 s on 16 vCPUs (Intel Xeon).", "Together these used 13 vCPU-minutes."]}}